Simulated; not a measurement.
{"formula": "SrZn2InAl", "space_group": "I4mm", "property": "plasma frequency and Fermi velocity", "method": {"name": "r²SCAN", "program": "The DFT code and BoltzTraP2 26.3.1", "known_error": "In our tests on 28 metals, its plasma frequencies missed the measured ones by 13% in the median and were mostly too high, most of all in the magnets Fe and FeSn, at 1.7 and 2.6 times the measured."}, "notes": ["BoltzTraP2 interpolated the bands from 180 irreducible k-points. The sums over the Fermi surface are at 300 K, without spin–orbit coupling. The plasma frequency is Drude's, unscreened. All electrons are taken to have one mean free path λ, which isn't calculated. Correlations that make electrons heavier are left out."], "values": {"plasma_frequency_eV": 5.91, "rms_fermi_velocity_1e5_m_per_s": 9.38, "resistivity_times_mean_free_path_1e-16_ohm_m2": 13.5, "lowest_plasma_frequency_eV": 5.73, "highest_plasma_frequency_eV": 6.23, "resistivity_times_mean_free_path_along_best_axis_1e-16_ohm_m2": 13.0, "resistivity_times_mean_free_path_along_worst_axis_1e-16_ohm_m2": 13.7}, "structure": {"cell": {"a": 4.488, "c": 11.191}, "sites": [["Sr", "2a", 0, 0, 0], ["Zn", "4b", 0, 0.5, 0.2373], ["In", "2a", 0, 0, 0.3772], ["Al", "2a", 0, 0, 0.6231]], "relaxed_in": "r²SCAN", "starting_structure": "a calculated one from the Open Quantum Materials Database"}, "ground_state": {"method": "r²SCAN", "program": "dft", "energy_above_hull_meV_per_atom": 78, "magnetic_order": "none"}, "notes_on_the_results": {"notes": ["The plasma frequency is 5.73 eV in the ab plane and 6.23 along c, with a root mean square of 5.91. On their own k-mesh, these sums have 0.34 states per eV and atom at the Fermi level.", "The resistivity times λ is 13.7 × 10⁻¹⁶ Ω m² in the ab plane and 13.0 along c, with a harmonic mean of 13.5."]}, "run_times": {"this_property": ["r²SCAN single point with band energies, 3 runs (5 atoms, 400 k-points): from 8 s (bands at 89 k-points) to 15 s (bands at 320 k-points) on 4 vCPUs (AMD EPYC), summing to 32 s.", "BoltzTraP2, band interpolation and Boltzmann transport, 2 runs (5 atoms, 3 bands): 7 s (89 irreducible k-points) and 7 s (180 irreducible k-points) on 4 vCPUs (AMD EPYC).", "Together these used 3.1 vCPU-minutes."]}}